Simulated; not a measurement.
{"formula": "CuMnGeS4", "space_group": "Imma", "property": "magnetic moments under pressure", "method": {"name": "r²SCAN, from cells of slightly less and more volume with the shape and atoms relaxed, at 0 K", "program": "dft", "known_error": "In our tests of r²SCAN on three strongly magnetic metals, the net moment's fall with pressure was within 12% of the measured one in two of them, but three times too small in YFe₂, and in 29 crystals whose d ln m/d ln V was 1 or more, another meta-GGA found no magnetic order in half, and typically differed by a factor of two in the rest."}, "notes": ["The remaining notes are on the crystal's structure and ground state.", "Without a U, r²SCAN can turn an insulating sulfide or selenide with moments into a metal, as r²SCAN did GaV₄S₈ in our tests, though most such metals had no gap in HSE06 either.", "r²SCAN can give a metal moments that are too large, or that the real one lacks, and can choose the wrong order."], "structure": {"cell": {"a": 7.064, "b": 7.102, "c": 9.876}, "sites": [["Cu", "4e", 0, 0.25, 0.6307], ["Mn", "4c", 0.25, 0.25, 0.25], ["Ge", "4a", 0, 0, 0], ["S", "8h", 0, 0.0142, 0.2433], ["S", "8i", 0.2409, 0.25, 0.0081]], "relaxed_in": "r²SCAN", "starting_structure": "a calculated one from the Alexandria database"}, "values": {"log_moment_slope_with_log_volume": 0.94, "hydrostatic_bulk_modulus_GPa": 82.6}, "ground_state": {"method": "r²SCAN", "program": "dft", "energy_above_hull_meV_per_atom": 52, "magnetic_order": "ferromagnetic"}, "notes_on_the_results": {"notes": ["With 2% less and more volume (steps of 0.02 in ln V), and the shape and atoms relaxed, in the same magnetic order, the pressure changes by +1.72 and −1.59 GPa, which is a bulk modulus of 82.6 GPa. Each 1% of volume changes a by 0.38%, b by 0.32% and c by 0.31%.", "The integral of the spin density's size, which is 0.62 μB per atom, changes by −1.94% when squeezed and by +1.82% when stretched, so d ln m/d ln V is 0.94. The net moment changes by −0.066 and +0.056 μB per formula unit."]}, "run_times": {"this_property": ["r²SCAN relaxation in a fixed cell, 6 runs (14 atoms, 7×7×7 k-mesh, spin-polarised): from 30 s (2 steps) to 56 s (5 steps) on 16 vCPUs (AMD EPYC), summing to 3.9 min."]}}